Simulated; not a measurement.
{"formula": "Ag4Zn8Ge", "space_group": "Pmm2", "property": "relaxed structure and formation energy", "method": {"name": "r²SCAN", "program": "dft", "known_error": "On alloys and other crystals with few anions or none in our tests, it missed measured formation enthalpies by 0.05 eV per atom and volumes by 1.5% on average. Its competing phases and elements may have used any of our builds. Put on one zero, their energies agreed within 0.13 meV per atom in nine of ten, but about one magnetic run in fifty ended in another state."}, "notes": ["A learned potential took the relaxation's first steps, and DFT finished it. No distortion of lower symmetry was looked for, except any that an order of spins or orbitals brings, so the crystal may be unstable against one.", "The hull is built from a list of measured and predicted phases of these elements, in the same method. Most of those were relaxed by a learned potential and then loosely by DFT, which in a few left the potential's cell as it was.", "In our tests the cohesive energies of 22 transition metals missed by 0.4 eV per atom on average, and a compound carries its elements' errors in proportion.", "The states at the Fermi level are averaged over about 0.1 eV.", "A label such as Ag1 counts that element's sites, in the structure's order.", "The formation energy is relative to fcc Ag, hcp Zn and diamond Ge.", "Our list of phases has no other structure of this formula, so none was compared."], "structure": {"cell": {"a": 3.806, "b": 3.954, "c": 14.007}, "sites": [["Ag", "1a", 0, 0, 0], ["Ag", "1b", 0, 0.5, 0.1483], ["Ag", "1c", 0.5, 0, 0.4257], ["Ag", "1d", 0.5, 0.5, 0.5775], ["Zn", "1a", 0, 0, 0.2869], ["Zn", "1a", 0, 0, 0.5661], ["Zn", "1b", 0, 0.5, 0.431], ["Zn", "1b", 0, 0.5, 0.8547], ["Zn", "1c", 0.5, 0, 0.146], ["Zn", "1c", 0.5, 0, 0.8579], ["Zn", "1d", 0.5, 0.5, 0.2883], ["Zn", "1d", 0.5, 0.5, 0.9955], ["Ge", "1a", 0, 0, 0.7406]], "relaxed_in": "r²SCAN", "before_relaxation": {"source": "a calculated one from the Alexandria database", "space_group": "Pmm2", "cell": {"a": 3.898, "b": 4.009, "c": 14.089}, "sites": [["Ag", "1a", 0, 0, 0], ["Ag", "1b", 0, 0.5, 0.1488], ["Ag", "1c", 0.5, 0, 0.4262], ["Ag", "1d", 0.5, 0.5, 0.5797], ["Zn", "1a", 0, 0, 0.2876], ["Zn", "1a", 0, 0, 0.5657], ["Zn", "1b", 0, 0.5, 0.4319], ["Zn", "1b", 0, 0.5, 0.8554], ["Zn", "1c", 0.5, 0, 0.1465], ["Zn", "1c", 0.5, 0, 0.8576], ["Zn", "1d", 0.5, 0.5, 0.2887], ["Zn", "1d", 0.5, 0.5, 0.9962], ["Ge", "1a", 0, 0, 0.7417]]}}, "values": {"formation_energy_eV_per_atom": 0.058, "energy_above_hull_meV_per_atom": 102, "cohesive_energy_eV_per_atom": 2.03, "band_gap_eV": 0.0, "states_at_fermi_level_per_eV_per_atom": 0.28, "unenhanced_sommerfeld_coefficient_mJ_per_K2_per_mol_of_atoms": 0.65, "density_g_per_cm3": 8.09, "volume_Å3_per_atom": 16.22, "magnetic_order": "none", "dimensions_of_bonding": 3, "is_polar": true, "nearest_neighbours_Å": {"Zn–Ge": 2.44, "Ag–Zn": 2.72, "Zn–Zn": 2.74}, "neighbours": {"Ag1 and Ag2": "10 Zn at 2.73 to 2.86 Å and 2 Ag at 2.87 Å [cuboctahedron]", "Ag3": "10 Zn at 2.72 to 2.76 Å and 2 Ag at 2.90 Å [cuboctahedron]", "Ag4": "6 Zn (4 at 2.75 and 2 at 2.80 Å) and 2 Ag at 2.90 Å", "Zn1 and Zn7": "4 Ag at 2.72 to 2.77 Å and 8 Zn at 2.74 to 2.82 Å [cuboctahedron]", "Zn2": "1 Ge at 2.44 Å, 6 Ag (2 at 2.74 and 4 at 2.75 Å) and 2 Zn at 2.74 Å", "Zn3 and Zn8": "6 Zn at 2.74 to 2.89 Å and 6 Ag at 2.74 to 2.86 Å [cuboctahedron]", "Zn4 and Zn6": "2 Ge at 2.51 to 2.54 Å, 6 Zn at 2.74 to 2.76 Å and 2 Ag at 2.75 to 2.84 Å", "Zn5": "6 Zn (2 at 2.74, 2 at 2.81 and 2 at 2.89 Å) and 6 Ag (4 at 2.74 and 2 at 2.79 Å) [cuboctahedron]", "Ge": "5 Zn (1 at 2.44, 2 at 2.51 and 2 at 2.54 Å)"}, "shortest_distances_of_other_pairs_Å": {"Ag–Ge": 3.57, "Ge–Ge": 3.81}, "lowest_mixture_of_other_formulas": [{"formula": "AgZn2", "space_group": "Fd-3m", "share_of_atoms": 0.923, "formation_energy_eV_per_atom": -0.048, "structure_is_by_analogy": true}, {"formula": "Ge", "share_of_atoms": 0.077}], "energy_above_that_mixture_meV_per_atom": 102}, "notes_on_the_results": {"notes": ["No lower state came from starting with parallel spins."]}, "run_times": {"relaxation_and_ground_state": ["The learned potential PET-MAD, first guess at the structure, which DFT may not use (13 atoms): 15 s on 4 vCPUs (AMD EPYC).", "r²SCAN single point, 4 runs (13 atoms): from 32 s (160 k-points, light settings) to 49 s (160 k-points, spin-polarised, light settings) on 4 vCPUs (Intel Xeon), summing to 2.8 min.", "r²SCAN single point (13 atoms, 462 k-points): 8 s on 16 vCPUs (AMD EPYC).", "r²SCAN relaxation, 2 runs (13 atoms): 32 s (462 k-points, 6 steps) and 39 s (196 k-points, 9 steps) on 16 vCPUs (Intel Xeon).", "r²SCAN single point with band energies (13 atoms, 196 k-points, bands at 206 k-points): 43 s on 16 vCPUs (Intel Xeon).", "Together these used 45 vCPU-minutes."]}}